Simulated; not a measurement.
{"formula": "Ni0.476Co0.524Si2", "space_group": "Fm-3m", "property": "random alloy", "of": {"alloy": "Ni1-xCoxSi2", "x": 0.524}, "method": {"name": "r²SCAN on a special quasirandom cell of 63 atoms, at 0 K and without the entropy of mixing", "program": "The DFT code, and icet 4.0 for the arrangement", "known_error": "We have no test on such alloys, and in our tests on six alloys of two metals, the mixing energy missed the measured or fitted one by 17 meV per atom on average, and by 48 in Cu–Au."}, "notes": ["Neither end member was found to have moments, and the cell was calculated without spin.", "The distances are means over each shared site's 8 nearest atoms.", "The formation energy is relative to ferromagnetic fcc Co (lower in r²SCAN than its usual form), ferromagnetic fcc Ni and diamond Si.", "Our list of phases has no other structure of this formula, so none was compared.", "r²SCAN puts the magnetic metals Cr, Fe and Co too low in energy beside many of their compounds, so one that has been made can seem unstable, most of all where that element is among its competing phases. In our tests, the formation energies of CoSb, Co₂P, Zr₂Co, HfCo₂, FeGe, FeSi and Cr₃Si lay about 0.1 to 0.2 eV per atom above measured ones, but those of Pt's alloys with Cr or Fe (CrPt₃, FePt, FePt₃ and Fe₃Pt) lay about as far below."], "structure": {"cell": {"a": 5.332}, "sites": [[{"Ni": 0.476, "Co": 0.524}, "4a", 0, 0, 0], ["Si", "8c", 0.25, 0.25, 0.25]], "relaxed_in": "r²SCAN", "starting_structure": "one between the relaxed NiSi2 and CoSi2, both begun in the structure of NiSi2, which is a measured one from the Crystallography Open Database"}, "values": {"mixing_energy_meV_per_atom": -46.9, "interaction_parameter_eV_per_shared_site": -0.565, "formation_energy_eV_per_atom": -0.425, "density_g_per_cm3": 5.04, "volume_Å3_per_atom": 12.64, "volume_above_vegards_law_percent": -0.9, "mean_nearest_neighbour_distances_Å": {"Ni–Si": 2.32, "Co–Si": 2.3}}, "ground_state": {"method": "r²SCAN", "program": "dft", "energy_above_hull_meV_per_atom": 0}, "notes_on_the_results": {"notes": ["Among measured and predicted phases the hull is of CoNiSi4 (R-3m) and CoSi2 (Fm-3m), and lies 44 meV per atom below the end members in this structure, from which the mixing energy is taken. The alloy lies below that hull.", "The mixing energy takes the end members on the cell's own k-points, and would be −46.7 meV per atom with them on their usual meshes. In our tests on small cells of metals, the k-points left errors of up to 4 meV per atom in the mixing energy.", "The structure is the supercell's average, in NiSi2's symmetry, and the atoms lie up to 0.05 Å from its sites. A learned potential took the relaxation's first steps, and DFT finished it."]}, "run_times": {"this_property": ["r²SCAN single point, 10 runs (3 atoms): from 3 s (9×9×9 k-mesh, light settings) to 18 s (2,625 k-points) on 4 vCPUs, summing to 80 s.", "r²SCAN single point (63 atoms, 5×5×5 k-mesh): 13 min on 16 vCPUs (AMD EPYC).", "r²SCAN relaxation, 4 runs (3 atoms): from 6 s (1,024 k-points, 4 steps) to 27 s (5,488 k-points, 4 steps) on 4 vCPUs, summing to 50 s.", "r²SCAN relaxation (63 atoms, 60 k-points, 4 steps): 23 min on 16 vCPUs (AMD EPYC).", "r²SCAN single point with band energies, 2 runs (3 atoms): 3 s (10×10×10 k-mesh, bands at 177 k-points) and 4 s (11×11×11 k-mesh, bands at 182 k-points) on 4 vCPUs.", "The learned potential PET-OMat, first guess at the structure, which DFT may not use (3 atoms): 9 s on 4 vCPUs (AMD EPYC).", "The learned potential PET-MAD, relaxations of the shaken end members, with the choice of their supercell (63 atoms): 54 s on 4 vCPUs (AMD EPYC).", "icet and the learned potential PET-MAD, search for a special quasirandom structure, and its relaxation to start DFT from (63 atoms): 40 s on 4 vCPUs (AMD EPYC).", "Together these used 9.9 vCPU-hours.", "Its runs, timed or not, include those on its pure end members."]}}